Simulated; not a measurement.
{"formula": "Ba3Y4O9", "space_group": "R32", "property": "shifts of the vibrations at Γ with pressure", "method": {"name": "harmonic modes at Γ, from force constants by perturbation theory in r²SCAN, in cells with 2% less and more volume, with the shape and atoms relaxed", "program": "The DFT code, with our own scripts for the modes and their slopes", "known_error": "In our tests on 14 insulators without moments, half of 62 measured slopes, all under 10 cm⁻¹ per GPa, were met within 0.4, and nine in ten within 1.1."}, "notes": ["A Grüneisen parameter is −d ln ν/d ln V, and a slope is that times the frequency over the bulk modulus, both at zero pressure and 0 K.", "Under 50 cm⁻¹ neither a Grüneisen parameter nor a slope counts as a value, since a small error in the forces can change them much.", "In our tests, two codes' Grüneisen parameters differed by up to 0.15 for lines above 170 cm⁻¹, and mostly by up to 0.4 for those from 90 to 150, and none under 90 was compared. For a line near 90 cm⁻¹ that pressure softens fast, they were −5.9 and −4.4.", "Polar modes are taken at their transverse frequencies.", "Wavevectors q are in the reciprocal axes of the conventional cell.", "The remaining notes are on the crystal's structure and ground state.", "The gap in r²SCAN is typically 20 to 30% too narrow, by our tests."], "caution": "Some of these results are doubtful; see the notes after them.", "structure": {"cell": {"a": 6.096, "c": 25.438}, "sites": [["Ba", "3a", 0, 0, 0], ["Ba", "6c", 0, 0, 0.4169], ["Y", "6c", 0, 0, 0.1565], ["Y", "6c", 0, 0, 0.2819], ["O", "9d", 0.4357, 0, 0], ["O", "18f", 0.0138, 0.5694, 0.4437]], "relaxed_in": "r²SCAN", "starting_structure": "a calculated one from the Materials Project"}, "values": {"highest_mode_slope_cm-1_per_GPa": 8.0, "highest_mode_gruneisen_parameter": 1.32, "least_gruneisen_parameter_of_modes_from_50_cm-1": 0.19, "modes": [{"frequency_cm-1": 12, "symmetry": "A2", "allowed_in": "infrared", "gruneisen_parameter": null, "slope_cm-1_per_GPa": null, "kinetic_energy_and_motion": "Ba 81%"}, {"frequency_cm-1": 80, "symmetry": "E", "allowed_in": "Raman and infrared", "gruneisen_parameter": 2.2, "slope_cm-1_per_GPa": 1.6, "kinetic_energy_and_motion": "Ba 64%, O 21%, Y 16%"}, {"frequency_cm-1": 83, "symmetry": "E", "allowed_in": "Raman and infrared", "gruneisen_parameter": 2.3, "slope_cm-1_per_GPa": 1.8, "kinetic_energy_and_motion": "Ba 73%, Y 15%"}, {"frequency_cm-1": 108, "symmetry": "A1", "allowed_in": "Raman", "gruneisen_parameter": 1.7, "slope_cm-1_per_GPa": 1.7, "kinetic_energy_and_motion": "Ba 91%"}, {"frequency_cm-1": 110, "symmetry": "E", "allowed_in": "Raman and infrared", "gruneisen_parameter": 3.2, "slope_cm-1_per_GPa": 3.2, "kinetic_energy_and_motion": "Ba 77%"}, {"frequency_cm-1": 116, "symmetry": "A2", "allowed_in": "infrared", "gruneisen_parameter": 0.8, "slope_cm-1_per_GPa": 0.8, "kinetic_energy_and_motion": "Ba 47%, O 41%"}, {"frequency_cm-1": 136, "symmetry": "A2", "allowed_in": "infrared", "gruneisen_parameter": 3.2, "slope_cm-1_per_GPa": 4.0, "kinetic_energy_and_motion": "O 66%, Ba 24%"}, {"frequency_cm-1": 148, "symmetry": "E", "allowed_in": "Raman and infrared", "gruneisen_parameter": 1.9, "slope_cm-1_per_GPa": 2.6, "kinetic_energy_and_motion": "O 59%, Ba 27%"}, {"frequency_cm-1": 157, "symmetry": "E", "allowed_in": "Raman and infrared", "gruneisen_parameter": 2.7, "slope_cm-1_per_GPa": 3.9, "kinetic_energy_and_motion": "O 58%, Y 35%"}, {"frequency_cm-1": 166, "symmetry": "A1", "allowed_in": "Raman", "gruneisen_parameter": 1.6, "slope_cm-1_per_GPa": 2.4, "kinetic_energy_and_motion": "Y 76%, O 23%"}, {"frequency_cm-1": 178, "symmetry": "E", "allowed_in": "Raman and infrared", "gruneisen_parameter": 2.18, "slope_cm-1_per_GPa": 3.5, "kinetic_energy_and_motion": "Y 61%, O 38%"}, {"frequency_cm-1": 198, "symmetry": "A1", "allowed_in": "Raman", "gruneisen_parameter": 2.2, "slope_cm-1_per_GPa": 4.0, "kinetic_energy_and_motion": "O 76%, Y 21%"}, {"frequency_cm-1": 218, "symmetry": "E", "allowed_in": "Raman and infrared", "gruneisen_parameter": 0.19, "slope_cm-1_per_GPa": 0.4, "kinetic_energy_and_motion": "O 70%, Y 27%"}, {"frequency_cm-1": 228, "symmetry": "A1", "allowed_in": "Raman", "gruneisen_parameter": 1.07, "slope_cm-1_per_GPa": 2.2, "kinetic_energy_and_motion": "O 76%, Y 23%"}, {"frequency_cm-1": 231, "symmetry": "E", "allowed_in": "Raman and infrared", "gruneisen_parameter": 0.68, "slope_cm-1_per_GPa": 1.4, "kinetic_energy_and_motion": "Y 49%, O 48%"}, {"frequency_cm-1": 245, "symmetry": "A2", "allowed_in": "infrared", "gruneisen_parameter": 1.22, "slope_cm-1_per_GPa": 2.7, "kinetic_energy_and_motion": "Y 77%, O 23%"}, {"frequency_cm-1": 252, "symmetry": "E", "allowed_in": "Raman and infrared", "gruneisen_parameter": 0.91, "slope_cm-1_per_GPa": 2.1, "kinetic_energy_and_motion": "Y 87%"}, {"frequency_cm-1": 257, "symmetry": "A2", "allowed_in": "infrared", "gruneisen_parameter": 1.17, "slope_cm-1_per_GPa": 2.8, "kinetic_energy_and_motion": "O 64%, Y 35%"}, {"frequency_cm-1": 261, "symmetry": "A1", "allowed_in": "Raman", "gruneisen_parameter": 1.8, "slope_cm-1_per_GPa": 4.3, "kinetic_energy_and_motion": "Y 65%, O 32%"}, {"frequency_cm-1": 285, "symmetry": "E", "allowed_in": "Raman and infrared", "gruneisen_parameter": 0.96, "slope_cm-1_per_GPa": 2.5, "kinetic_energy_and_motion": "O 76%, Y 24%"}, {"frequency_cm-1": 319, "symmetry": "E", "allowed_in": "Raman and infrared", "gruneisen_parameter": 0.75, "slope_cm-1_per_GPa": 2.2, "kinetic_energy_and_motion": "O 95%"}, {"frequency_cm-1": 327, "symmetry": "E", "allowed_in": "Raman and infrared", "gruneisen_parameter": 0.76, "slope_cm-1_per_GPa": 2.3, "kinetic_energy_and_motion": "O 96%"}, {"frequency_cm-1": 389, "symmetry": "A1", "allowed_in": "Raman", "gruneisen_parameter": 0.73, "slope_cm-1_per_GPa": 2.6, "kinetic_energy_and_motion": "O 96%; stretches Y–O"}, {"frequency_cm-1": 401, "symmetry": "A2", "allowed_in": "infrared", "gruneisen_parameter": 0.53, "slope_cm-1_per_GPa": 1.9, "kinetic_energy_and_motion": "O 84%"}, {"frequency_cm-1": 436, "symmetry": "E", "allowed_in": "Raman and infrared", "gruneisen_parameter": 1.99, "slope_cm-1_per_GPa": 7.9, "kinetic_energy_and_motion": "O 94%; stretches Y–O"}, {"frequency_cm-1": 476, "symmetry": "E", "allowed_in": "Raman and infrared", "gruneisen_parameter": 1.7, "slope_cm-1_per_GPa": 7.4, "kinetic_energy_and_motion": "O 97%; stretches Y–O"}, {"frequency_cm-1": 483, "symmetry": "E", "allowed_in": "Raman and infrared", "gruneisen_parameter": 2.26, "slope_cm-1_per_GPa": 10.0, "kinetic_energy_and_motion": "O 97%; stretches Y–O"}, {"frequency_cm-1": 541, "symmetry": "A2", "allowed_in": "infrared", "gruneisen_parameter": 1.47, "slope_cm-1_per_GPa": 7.3, "kinetic_energy_and_motion": "O 98%; stretches Y–O"}, {"frequency_cm-1": 607, "symmetry": "A1", "allowed_in": "Raman", "gruneisen_parameter": 1.14, "slope_cm-1_per_GPa": 6.3, "kinetic_energy_and_motion": "O 97%; stretches Y–O"}, {"frequency_cm-1": 663, "symmetry": "A2", "allowed_in": "infrared", "gruneisen_parameter": 1.32, "slope_cm-1_per_GPa": 8.0, "kinetic_energy_and_motion": "O 97%; stretches Y–O"}], "bulk_modulus_GPa": 110, "percent_change_of_axes_for_1_percent_of_volume": {"a": 0.32, "c": 0.36}}, "ground_state": {"method": "r²SCAN", "program": "dft", "energy_above_hull_meV_per_atom": 24, "magnetic_order": "none"}, "notes_on_the_results": {"notes": ["The line at 12 cm⁻¹ moves too unevenly on the two sides to have a single slope. Squeezing and stretching give Grüneisen parameters of 54.24 and −31.12. Any other figure for such a line is the mean of the two sides', and counts as no value.", "The lowest frequency is too near zero to tell whether the crystal would distort, since for such a vibration a real one under 20 cm⁻¹ can't be told from an imaginary one.", "Its harmonic spectrum, by frozen waves, has a mode of 16i cm⁻¹ at q = (0, 1/2, 1), so the crystal may distort at 0 K, and all of this is for the undistorted structure.", "The remaining notes are on the crystal's structure and ground state.", "The crystal's relaxation began in space group R3 with 16 atoms in the primitive cell, and ended within 0.03 Å of the higher symmetry of space group R32."]}, "run_times": {"this_property": ["r²SCAN relaxation in a fixed cell, 5 runs (16 atoms, 196 k-points): from 10 s (1 step) to 30 s (7 steps) on 16 vCPUs (AMD EPYC), summing to 1.9 min.", "r²SCAN DFPT Γ-point phonons with their ground state, 3 runs (16 atoms, 32 k-points): 19 to 23 s each on 16 vCPUs (AMD EPYC), summing to 64 s.", "Together these used 47 vCPU-minutes."]}}